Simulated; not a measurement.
{"fragment": "Al(CH3)2Cl", "formula": "AlC2H6Cl", "covered_by": "dmap*, 4 in the cell, or 2.4 a nm²", "abbreviations": {"dmap": "1-dimethylamino-2-propoxide, C5H12NO"}, "face": "NiAl(110)", "about": "Part of a network of reactions for the thermal atomic layer deposition of NiAl on itself. The slab was cut from the crystal at rev-vdW-DF2's lattice (a = 2.881 Å), and is 6.2 Å thick, with its lowest 50% of atoms held and Al and Ni outermost. In rev-vdW-DF2 it had the lowest surface energy of 8 endings of 5 low-index faces that aren't polar, each in its smallest cell, at chemical potentials midway between those of the film's equilibria with its two neighbouring solids. In rev-vdW-DF2's tests of this slab with Cl, CO and an adatom, a finer k-mesh than the energies' moved an energy of adsorption by up to 0.02 eV (1.2%), a wider cell (where the site was the same) by 0.01 eV (1.1%), and more held layers by 0.04 eV (2.9%), where the percentages are of those energies' mean size.", "method": "Plane-wave PAW DFT in our DFT code. rev-vdW-DF2 made the structures and vibrations, from starts that learned potentials proposed, and r²SCAN+rVV10, optB88-vdW and RPBE are single points on those structures. optB88-vdW is close kin to rev-vdW-DF2, so their agreement shows little. RPBE has no dispersion, so it binds large fragments too weakly, to the slab and to each other. A star marks what is adsorbed. Energies are electronic, with no zero-point energy unless they say so. PET-MAD ran with D3 dispersion. The slab is Al56Ni56, with its lowest 56 atoms held, in a cell of 1.64 nm² by 27.5 Å, with a dipole correction. Its k-mesh is 2×2 shifted for structures and 3×3 for energies, which are extrapolated from a Gaussian smearing of 0.2 eV. Each energy had a search for lower electronic states. rev-vdW-DF2's also tested for a magnet, and the other methods have spin only where it found one. In a bond or a structure the slab's atoms are marked (s) and the layer's (l), and z is from the slab's highest atom under the layer alone. Atoms count as bonded within 1.22 times the sum of their covalent radii plus 0.1 Å, and hollows of different stacking aren't told apart. Wavenumbers are with the slab held still, so by the reduced mass the stretch of a bond to one of its atoms is too low, by up to about half where that atom is much the lighter. The layer is held still too, so the stretch of a heavy atom's bond to one of its light atoms can be several times too low. The layer's copies are spectators, and whatever the equation names is added to them. Every structure has that same count, which stay whole on the slab but are arranged anew, and its energy is taken against the layer alone, as its own search arranged it, which needn't be the lowest way. What is added can squeeze the spectators into the rest of a small cell, which can cost more than on a wide face at this coverage. Only a metal atom that is added, bare or in a complex, may bond to spectators, and not if one of its ligands is their like. Any other bond to one counts as another species, and so as another step. Whether such a layer would form, or last at a process's temperature, isn't tested here.", "the_layer_alone_in_rev-vdW-DF2": {"copies_by_their_bonds": {"N to 1 Al; O to 1 Al and 1 Ni": 2, "N to 1 Al; O to 1 Al": 1, "O to 2 Al": 1}}, "known_errors": ["Against 9 binding energies of H, O and small molecules on Ru, Rh and Ir, derived from measurements, the mean absolute error was 0.33 eV (29% of the mean size) in rev-vdW-DF2, 0.49 (43%) in r²SCAN+rVV10, 0.33 (29%) in optB88-vdW and 0.29 (25%) in RPBE. In rev-vdW-DF2, all of them were too strong. RPBE's error is mostly that of NH₃ and two alkanes, which it binds too weakly or not at all. In rev-vdW-DF2, 7 differences between them of over 0.2 eV (0.61 on average) were 25% off, and 100% had the right sign. So rev-vdW-DF2 missed our pass mark (0.2 eV and 25%, with differences under 50% off and 85% right in sign). Trends between faces are barely tested. No measured case had a halogen, a precursor or a large ligand, or was on Mo or a compound.", "In all 26 whole reactions that were checked against tabulated enthalpies (of metal halides, carbonyls and RuO₄), all four methods put the way from the gaseous precursor to the film too far uphill, by a mean 1.6 to 1.9 eV a molecule (47% to 57% of the mean size). Their spread doesn't show this error, and how it's shared among the steps is unknown.", "That check is of clean faces. Among spectators only two values were checked, water's binding among O on Ru and CO's barrier to burning among O on Rh (with 0.44 of a layer, against the measured 0.5), and the mean absolute error was 0.18 eV (20% of the mean size) in rev-vdW-DF2, 0.33 (37%) in r²SCAN+rVV10, 0.18 (21%) in optB88-vdW and 0.27 (30%) in RPBE. These are too few for a pass.", "A lower arrangement may exist. A fragment that is no step's reactant has seldom had such a start.", "Of 161 random states and tops on covered faces, a search twice as long from another seed found one lower by over 0.1 eV for 29 (18%), by 1.12 eV at most, and only a higher one for 25. It found one for 1 of the 2 that had none.", "In 14 random cases with no spin in the narrower cells, VASP's r²SCAN+rVV10 gave the saddles' heights over their two ends within 0.008 eV of this program's on average (1.0% of their mean size), and 0.04 eV at worst."], "search": "The learned potential PET-MAD relaxed 56 starts, and then 32 changes to the lowest. The starts brought the free molecule down onto the layer or into a hole in it, or took its poses from the clean face, so a lower form may lie behind a barrier. Some were set aside, as a spectator broke up (2 starts); it broke up (2 starts); two spectators came within bonding distance (1 start). Another learned potential relaxed the lowest again. DFT relaxed 5 of the proposed structures.", "reaction": "Al(CH3)2Cl(g) → Al(CH3)2Cl*", "its_energy_eV": {"covered": {"rev-vdW-DF2": -0.65, "r²SCAN+rVV10": -0.79, "optB88-vdW": -0.79, "RPBE": 0.05, "range": "0.84 eV, 147% of their mean size (0.14 eV without RPBE)", "signs": "differ, but only by RPBE's"}, "clean": {"rev-vdW-DF2": -1.16, "r²SCAN+rVV10": -1.28, "optB88-vdW": -1.21, "RPBE": -0.26}}, "rise_from_the_clean_face_eV": {"rev-vdW-DF2": 0.51, "r²SCAN+rVV10": 0.49, "optB88-vdW": 0.42, "RPBE": 0.31, "range": "0.20 eV, 46% of their mean size (0.09 eV without RPBE)", "signs": "agree"}, "in_rev-vdW-DF2": {"bonded": "Al to 1 Al and 1 Ni; Cl to 1 Al", "bonded_on_the_clean_face": "Al to 1 Al and 1 Ni; Cl to 1 Al", "bonds_to_the_slab_Å": {"Al1–Ni(s)": [2.48], "Al1–Al(s)": [3.08], "Cl10–Al(s)": [2.42]}, "own_bonds_Å": {"Al1–C2": 2.0, "Al1–C6": 2.02, "Al1–Cl10": 2.39}, "bader_charge_e": -0.28, "bader_charges_e": {"Al1": 2.1, "C2": -0.67, "C6": -0.66, "Cl10": -0.86}, "work_function_eV": {"the_layer_alone": 2.76, "with_it": 3.23}, "wavenumbers_cm-1": "70 84 107 112 134 145 151 177 209 216 245 268 528 565 616 617 661 695 1145 1156 1392 1397 1401 1405 2891 2901 2966 2969 2983 2992", "to_the_nearest_spectators_Å": ["Cl10–H(l) 2.67", "Al1–H(l) 2.79", "Cl10–H(l) 2.91"], "structure_Å": "Al1 0.00 0.00 1.91; C2 -0.05 1.69 2.98; H3 -1.05 2.14 3.06; H4 0.62 2.45 2.54; H5 0.30 1.48 4.01; C6 -0.60 -1.58 3.00; H7 0.27 -1.88 3.62; H8 -0.93 -2.47 2.44; H9 -1.42 -1.33 3.70; Cl10 2.33 -0.53 2.07; Al(s) 2.02 -0.60 -0.33; Ni(s) -0.34 0.27 -0.53; H(l) 2.56 -3.17 2.36; H(l) -2.64 0.61 2.59; H(l) 5.16 -0.09 2.60"}, "notes": ["Some of the clean face's values are from a cell of another width."], "run_times": ["a search for a fragment's layers with the learned potential PET-MAD (283 atoms): 6,608 s on 16 vCPUs (AMD EPYC).", "anneals by molecular dynamics, and relaxations with a learned potential, and not DFT (188 atoms): 114 s on one shared H100.", "relaxations with a learned potential, and not DFT, 2 runs (188 to 198 atoms): 2 s each on one shared H100.", "rev-vdW-DF2 relaxation of a slab in our DFT code, 10 runs (188 to 198 atoms): 220 to 1,445 s each on 16 vCPUs (AMD EPYC, Intel Xeon).", "rev-vdW-DF2 single point on a slab in our DFT code, with a search for lower electronic states, 5 runs (188 to 198 atoms): 56 to 718 s each on 16 vCPUs (AMD EPYC).", "a search for a fragment's poses with the learned potential PET-MAD (122 atoms): 1,490 s on 16 vCPUs (Intel Xeon).", "a search for a fragment's poses among spectators with the learned potential PET-MAD (198 atoms): 2,125 s on 16 vCPUs (Intel Xeon).", "r²SCAN+rVV10 single point on a slab in our DFT code, with a search for lower electronic states, 4 runs (188 to 198 atoms): 356 to 590 s each on 16 vCPUs (AMD EPYC, Intel Xeon).", "optB88-vdW single point on a slab in our DFT code, with a search for lower electronic states, 4 runs (188 to 198 atoms): 96 to 351 s each on 16 vCPUs (AMD EPYC, Intel Xeon).", "RPBE single point on a slab in our DFT code, with a search for lower electronic states, 4 runs (188 to 198 atoms): 74 to 220 s each on 16 vCPUs (AMD EPYC, Intel Xeon).", "rev-vdW-DF2 force constants of an adsorbate by finite differences in our DFT code, 2 runs (198 atoms): 1,162 to 2,005 s each on 16 vCPUs (AMD EPYC, Intel Xeon).", "rev-vdW-DF2 relaxation with a molecule's height held in our DFT code, with the learned potential PET-MAD choosing the steps, 2 runs (198 atoms): 298 to 422 s each on 16 vCPUs (AMD EPYC).", "a run of our DFT code that needed more memory, 2 runs (188 to 198 atoms): 312 to 411 s each on 16 vCPUs (AMD EPYC).", "rev-vdW-DF2 single point on a slab in our DFT code, with a search for lower electronic states, 2 runs (188 to 198 atoms): 306 to 356 s each on 32 vCPUs (AMD EPYC)."]}